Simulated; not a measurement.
{"title": "H₂O breaking the Si–N back bond (to *N) of (*N)₂(*NH)SiF, on amorphous Si₃N₄ with 4.3 NH₂ and 4.3 NH per nm², at site 2", "sort": "cleavage of a back bond", "process": "chemical etching, by neutral molecules or atoms in a vacuum, with no ions, light or solvent", "equation": "(*N)₂(*NH)SiF + H₂O(g) → (*N)(*NH)SiF(OH) + *NH", "notation": "A star marks an atom that is bound to the rest of the solid, a dot a dangling bond, and (g) one molecule or atom in the gas.", "surface": "amorphous Si₃N₄ with 4.3 NH₂ and 4.3 NH per nm². On the reacting Si atom, F took the place of NH₂. The values are those of this slab's site 2 alone, and a glass's other sites can differ widely, even with the same formula.", "molecules": ["H₂O, water"], "series": [{"series": "A molecule breaks one of a surface atom's bonds (the proton's relay: none; the surface: amorphous Si₃N₄ with 4.3 NH₂ and 4.3 NH per nm²; the site: 2; the bond: to *N (a back bond); the atom's end groups: F; the atom's bonds to the solid: 3)", "what_changes": "the etchant", "here": "H₂O"}, {"series": "A molecule breaks one of a surface atom's bonds (the etchant: H₂O; the proton's relay: none; the surface: amorphous Si₃N₄ with 4.3 NH₂ and 4.3 NH per nm²; the site: 2; the atom's end groups: F; the atom's bonds to the solid: 3; the kind of bond: one to the solid)", "what_changes": "the bond", "here": "to *N (a back bond)"}, {"series": "A molecule breaks one of a surface atom's bonds (the etchant: H₂O; the proton's relay: none; the surface: amorphous Si₃N₄ with 4.3 NH₂ and 4.3 NH per nm²; the site: 2; the bond: to *N (a back bond); the atom's bonds to the solid: 3)", "what_changes": "the atom's end groups", "here": "F"}, {"series": "A molecule breaks one of a surface atom's bonds (the etchant: H₂O; the proton's relay: none; the atom's end groups: F; the atom's bonds to the solid: 3; the kind of bond: one to the solid)", "what_changes": "the surface and its site, and where an atom has unlike bonds the one that breaks", "here": "amorphous Si₃N₄ with 4.3 NH₂ and 4.3 NH per nm²; site 2; (*N)₂(*NH)SiF; bond to *N (a back bond)"}, {"series": "A molecule breaks one of a surface atom's bonds (the etchant: H₂O; the proton's relay: none; the surface: amorphous Si₃N₄ with 4.3 NH₂ and 4.3 NH per nm²; the site: 2; the atom's end groups at first: F; the kind of bond: one to the solid; the earlier steps' gas: HF)", "what_changes": "the number of earlier steps on that atom, and where an atom has unlike bonds the one that breaks", "here": "0, (*N)₂(*NH)SiF, bond to *N (a back bond)"}], "method": {"slab": "The slab was cut from a glass that learned NEP potentials quenched from the melt, and that r²SCAN+rVV10 relaxed to zero stress. Its lower part is held, and the cut bonds there are capped with H. The learned PET-MAD-S 1.6 annealed both the glass and the slab's top, and r²SCAN+rVV10 then chose among several forms. For this record DFT relaxed all but the 39 held atoms of the slab's 103 (Si₃₁N₄₅H₂₆F), in a periodic cell of 10.73 by 10.87 Å at 87° (1.16 nm²) that is 22.5 Å high. The cell's sides and the held atoms' places were set beforehand, with our DFT code, another plane-wave PAW code.", "dft": "Plane-wave PAW DFT in VASP 6.6.1, with a cutoff of 500 eV, the Γ point alone, Gaussian smearing of 0.01 eV and a dipole correction. Each gas is one molecule in a box, at the same cutoff. The PAW datasets are VASP's F_GW_new, H_GW, N_GW_new, O_GW_new and Si, whose projectors are applied in real space on slabs. Structures were converged on r²SCAN+rVV10's own forces, to 0.03 eV/Å unless a doubt says otherwise, by our optimiser, in which a learned potential only chooses the next point. Each energy is then a single point from a fresh start, with its total moment held at a whole number. Where a closed shell on a slab had orbitals that polarise easily, or a narrow gap, a start with opposed moments was tried too, and a triplet if that won, if the gap was narrow or, in r²SCAN+rVV10, if one atom had filled and empty levels close together. A molecule with a small gap was tried at other total moments. Other methods began from r²SCAN+rVV10's moments, and on a slab kept an open shell's total. The lowest state is given, and that search can miss a lower one. The values in HSE06-D3(BJ), rev-vdW-DF2 and RPBE are such single points on r²SCAN+rVV10's structures, and not those methods' own minima or saddles. RPBE has no dispersion term, so can put a state that dispersion binds, as it does a large adsorbed molecule, far too high. Short launches in RPBE start each run, seed its spins, and print the charges of r²SCAN+rVV10's orbitals, which they then hold still. Their energies and forces, of which VASP can warn, aren't used. HSE06's exact exchange is on VASP's coarser grid (PRECFOCK = Fast), which by an estimate puts about 1% of such cases off by 0.02 to 0.05 eV, or over 10% of a small value.", "search": "Paths were searched with the potential PET-MAD (PET-MAD-S 1.6, learned from r²SCAN without spin), with D3(BJ) added. From 2 choices of reacting atoms it relaxed 179 poses with the bonds half made, tried to climb from 26 of them to saddles, and drove the bonds from 16 other starts, and found 39 paths, repeats included. 5 of the lowest paths were then tried in DFT. The record gives one that runs downhill from the gas if there is one, and otherwise the lowest, preferring those without side reactions. Each saddle has a negative curvature in DFT, and was followed down on both sides. A lower path, or another reaction altogether, may exist. Any barrier between the gas and the path's start wasn't searched for in DFT. Beside those counts, a second search from 34 new starts, with another learned potential, offered DFT no further path. The lowest product was also sought by a second search, from new starts.", "zero_point_terms": "They are harmonic, from the vibrations of 11 atoms at and around the reacting bonds, with all the others held. DFT's are from central differences of 0.03 Å, which soften the turning of an X–H, so that a free H₂'s or HF's reads up to about 200i cm⁻¹. "}, "known_errors": ["Where 17 saddles from the same search were set against experiments, mostly for small molecules on silicon and metals, r²SCAN+rVV10's energy from the gas was off by 0.38 eV on average (70% of their mean size), and too low in 16. Against seven measured activation energies of eliminations from silanes, halodisilanes and germanes in the gas, r²SCAN+rVV10 with zero-point terms was off by 0.18 eV on average (8%), and missed our mark on the changes between like reactions (0.28 eV off, or about 100% of their mean size). On those molecules ωB97M-V (7%) and CCSD(T) (5%) met our marks. The highest step of one atom's removal didn't predict the measured activation energies of eight whole etches of Si and SiO₂, and missed our mark. Three of those, all by halogens or their atoms, had a stage for which no path to a stable product was found, and the other five were off by 0.8 eV on average (about 80%). These checks, and any counts of repeated searches, are from calculations in our DFT code, another code. The quickest 26 of 28 steps that were searched afresh in both codes had the same sort of outcome, though in one a search found only a part of the path. Their r²SCAN+rVV10 barriers and other energies differed by a mean 0.018 eV (under 2%), and by at most 0.05 eV but for two reaction energies (0.13 and 0.28 eV), whose searches probably found different products. The other 2 weren't compared.", "In a random 44 steps with a whole barrier, a harder search from another seed moved that by a mean 0.04 eV (3%), and lowered no highest saddle by over 0.05 eV, but in two it found only a barrier 0.3 or 0.5 eV (5 or 48%) higher. Of eight with a partial or stray path, it lowered one by 1.05 eV (75% of those barriers' mean). Of 11 with no barrier, it gave a saddle in one. ", "Energies are electronic ones, extrapolated to no smearing, with no zero-point, thermal or entropy terms and no spin–orbit coupling. They hold for this slab and coverage, and the slab's size wasn't varied for this case."], "doubts": ["This is one patch of 1.2 nm² of one glass, whose sites differ from each other and from other patches'. Its top has tetrahedra that share an edge, which may be unusually reactive."], "reacting_bonds": {"mechanism_searched": "The reacting Si atom gains OH, and the N atom from which it parts gains H.", "site_and_mechanism": "directly", "bonds_to_form": ["Si62–O104", "N48–H105"], "bonds_to_break": ["O104–H105", "Si62–N48"]}, "outcome": "One saddle was found on the path.", "values": [{"quantity": "barrier", "definition": "The energy of the saddle less that of the adsorbed complex. The path itself starts 0.30 eV above the latter, and no barrier between those two was calculated.", "eV": {"r²SCAN+rVV10": 1.33, "HSE06-D3(BJ)": 1.43, "rev-vdW-DF2": 1.34, "RPBE": 1.6}, "agreement": "The slab's 3 methods with dispersion span 0.10 eV, or 8% of r²SCAN+rVV10's value.", "zero_point_term_to_add_eV": {"r²SCAN+rVV10": 0.03}}, {"quantity": "saddle's energy from the gas", "definition": "The energy of the saddle less that of the reactants apart. It's negative where the saddle lies below the gas's level.", "eV": {"r²SCAN+rVV10": 0.59, "HSE06-D3(BJ)": 0.73, "rev-vdW-DF2": 0.62, "RPBE": 1.26}, "agreement": "The slab's 3 methods with dispersion agree on the sign, and span 0.14 eV, or 24% of r²SCAN+rVV10's value. RPBE, without dispersion, has the same sign as r²SCAN+rVV10.", "zero_point_term_to_add_eV": {"r²SCAN+rVV10": 0.12}}, {"quantity": "reverse barrier", "definition": "The energy of the saddle less that of the path's end.", "eV": {"r²SCAN+rVV10": 2.64, "HSE06-D3(BJ)": 2.68, "rev-vdW-DF2": 2.36, "RPBE": 2.66}, "agreement": "The slab's 3 methods with dispersion span 0.32 eV, or 12% of r²SCAN+rVV10's value.", "zero_point_term_to_add_eV": {"r²SCAN+rVV10": -0.04}}, {"quantity": "adsorption energy", "definition": "The energy of the adsorbed complex less that of the reactants apart. It's negative where the gas binds, before it reacts. Only places near the reacting sites were searched.", "eV": {"r²SCAN+rVV10": -0.74, "HSE06-D3(BJ)": -0.7, "rev-vdW-DF2": -0.72, "RPBE": -0.34}, "agreement": "The slab's 3 methods with dispersion agree on the sign, and span 0.04 eV, or 5% of r²SCAN+rVV10's value. RPBE, without dispersion, has the same sign as r²SCAN+rVV10.", "zero_point_term_to_add_eV": {"r²SCAN+rVV10": 0.08}}, {"quantity": "reaction energy", "definition": "The energy of the path's end less that of the reactants apart. It's negative where the step releases energy. The product is the minimum in which this path ends, and may not be the lowest.", "eV": {"r²SCAN+rVV10": -2.04, "HSE06-D3(BJ)": -1.95, "rev-vdW-DF2": -1.74, "RPBE": -1.4}, "agreement": "The slab's 3 methods with dispersion agree on the sign, and span 0.30 eV, or 15% of r²SCAN+rVV10's value. RPBE, without dispersion, has the same sign as r²SCAN+rVV10.", "zero_point_term_to_add_eV": {"r²SCAN+rVV10": 0.16}}], "rate_constants": {"about": "log₁₀ of rates in s⁻¹ over one saddle at one site, by harmonic transition-state theory. Each takes its method's energies, and r²SCAN+rVV10's quantum vibrations of the atoms that the zero-point terms cover, with those under 50 cm⁻¹ raised to that. The spread is that of the methods with dispersion. It isn't the whole error, since tunnelling, other paths, anharmonic motion and the other atoms' entropy are left out. None is given where a barrier is too low for the theory, or from a molecule that the method binds by under 3kT. They haven't been checked against measurements, and aren't rates of growth or etching.", "tables": [{"of": "From the gas over the saddle. It's for a free site and an ideal gas at 1 Torr, and holds while adsorbed molecules mostly desorb again. None is given where they would mostly fill the site.", "rates": [{"celsius": 250, "log10_per_second": {"r²SCAN+rVV10": -5.0, "HSE06-D3(BJ)": -6.3, "rev-vdW-DF2": -5.3, "RPBE": -11.5}, "spread_in_decades": 1.3}, {"celsius": 600, "log10_per_second": {"r²SCAN+rVV10": -2.4, "HSE06-D3(BJ)": -3.2, "rev-vdW-DF2": -2.6, "RPBE": -6.2}, "spread_in_decades": 0.8}]}, {"of": "From the adsorbed complex over the saddle. The molecule can desorb instead, so this doesn't rank gases by how readily they react.", "rates": [{"celsius": 25, "log10_per_second": {"r²SCAN+rVV10": -11.2, "HSE06-D3(BJ)": -12.9, "rev-vdW-DF2": -11.4, "RPBE": -15.7}, "spread_in_decades": 1.7}, {"celsius": 250, "log10_per_second": {"r²SCAN+rVV10": -1.5, "HSE06-D3(BJ)": -2.5, "rev-vdW-DF2": -1.6, "RPBE": -4.1}, "spread_in_decades": 1.0}, {"celsius": 600, "log10_per_second": {"r²SCAN+rVV10": 3.6, "HSE06-D3(BJ)": 3.0, "rev-vdW-DF2": 3.5, "RPBE": 2.0}, "spread_in_decades": 0.6}]}, {"of": "Backwards from the path's end over the saddle.", "rates": [{"celsius": 25, "log10_per_second": {"r²SCAN+rVV10": -31.4, "HSE06-D3(BJ)": -32.2, "rev-vdW-DF2": -26.8, "RPBE": -31.9}, "spread_in_decades": 5.4}, {"celsius": 250, "log10_per_second": {"r²SCAN+rVV10": -12.4, "HSE06-D3(BJ)": -12.8, "rev-vdW-DF2": -9.8, "RPBE": -12.7}, "spread_in_decades": 3.0}, {"celsius": 600, "log10_per_second": {"r²SCAN+rVV10": -2.3, "HSE06-D3(BJ)": -2.5, "rev-vdW-DF2": -0.7, "RPBE": -2.4}, "spread_in_decades": 1.8}]}]}, "notes": ["A separate search over sites and conformers found no product of this equation alone that lies more than 0.05 eV below this path's."], "states": {"about": "All of these are r²SCAN+rVV10's, unless a key names another method. An atom's number is its place in the cell, and a bonded neighbour is any atom within about 1.3 times the sum of the covalent radii, which at a saddle can be a mere contact. Energies count from the surface before the step, with any arriving gas far away. An imaginary wavenumber is from DFT's curvature along a direction that the optimiser's model gave, so its size is roughly a lower limit. Stiff vibrations are the harmonic ones above 1300 cm⁻¹, of the atoms around the reacting bonds alone. A slab's gap and edges are those of the whole thin slab at its k-points, surface states and underside included, so they aren't the material's own. Where a molecule has no bound empty level, its LUMO is a state of its box. The dipole is the whole cell's, and is positive where its positive end is on top. Bader's charges are from VASP's smooth valence density, in basins that critic2 found, and in tests lay up to 0.23 e from those of our DFT code (about 6% of Si's, and 10% of H's). ", "in_order": [{"state": "the surface before the step", "is": "a minimum", "lengths_Å": {"Si62–N48": 1.82}, "stiff_vibrations_per_cm": [3567], "bonded_neighbours_Å": {"N48": "Si31 1.74, Si62 1.82, Si61 1.89", "Si62": "F103 1.61, N68 1.70, N56 1.78, N48 1.82"}, "bader_charges_e": {"N48": -2.25, "Si62": 3.11}, "gap_eV": {"r²SCAN+rVV10": 3.86, "HSE06-D3(BJ)": 4.58}, "band_edges_from_the_vacuum_eV": {"r²SCAN+rVV10": {"highest_filled": -4.75, "lowest_empty": -0.89}, "HSE06-D3(BJ)": {"highest_filled": -5.38, "lowest_empty": -0.8}}, "dipole_e_Å": 0.33}, {"state": "the arriving gas", "is": "a molecule of H₂O", "lengths_Å": {"O104–H105": 0.96}, "stiff_vibrations_per_cm": [1629, 3778, 3882], "bonded_neighbours_Å": {"O104": "H105 0.96, H106 0.96", "H105": "O104 0.96"}, "bader_charges_e": {"O104": -1.25, "H105": 0.62}, "homo_lumo_gap_eV": {"r²SCAN+rVV10": 7.19, "HSE06-D3(BJ)": 7.95}}, {"state": "the adsorbed complex", "is": "a minimum off the path, the lowest that was found with the gas whole, which may lie at another site", "energy_eV": -0.74, "lengths_Å": {"O104–H105": 0.99, "H105–N94": 1.96, "O104–H86": 2.12}, "stiff_vibrations_per_cm": [1652, 3322, 3561, 3806], "bonded_neighbours_Å": {"H86": "N54 1.02", "N94": "H95 1.02, H96 1.02, Si63 1.75", "O104": "H106 0.96, H105 0.99", "H105": "O104 0.99"}, "bader_charges_e": {"H86": 0.5, "N94": -1.62, "O104": -1.32, "H105": 0.67, "sum over the atoms from the gas": -0.03}, "gap_eV": {"r²SCAN+rVV10": 3.8, "HSE06-D3(BJ)": 4.53}, "dipole_e_Å": 0.34}, {"state": "the path's start", "is": "a minimum", "energy_eV": -0.44, "lengths_Å": {"Si62–O104": 4.1, "N48–H105": 4.31, "O104–H105": 0.98, "Si62–N48": 1.82}}, {"state": "the saddle", "is": "a saddle", "energy_eV": 0.59, "lengths_Å": {"Si62–O104": 2.21, "N48–H105": 2.41, "O104–H105": 0.97, "Si62–N48": 1.98}, "angles_deg": {"H105–O104–Si62": 106, "N48–Si62–O104": 78, "O104–H105–N48": 93, "Si62–N48–H105": 74}, "stiff_vibrations_per_cm": [1662, 2883, 3559, 3649], "bonded_neighbours_Å": {"N48": "Si31 1.74, Si61 1.84, Si62 1.98", "Si62": "F103 1.64, N68 1.71, N56 1.81, N48 1.98, O104 2.21", "O104": "H105 0.97, H106 1.01, Si62 2.21", "H105": "O104 0.97"}, "bader_charges_e": {"N48": -2.21, "Si62": 3.08, "O104": -1.33, "H105": 0.63, "sum over the atoms from the gas": -0.04}, "gap_eV": {"r²SCAN+rVV10": 3.78, "HSE06-D3(BJ)": 4.53}, "dipole_e_Å": 0.3}, {"state": "the path's end", "is": "a minimum", "energy_eV": -2.04, "lengths_Å": {"Si62–O104": 1.63, "N48–H105": 1.02, "O104–H105": 2.14, "Si62–N48": 3.34}, "stiff_vibrations_per_cm": [2925, 3480, 3496], "bonded_neighbours_Å": {"N48": "H105 1.02, Si31 1.72, Si61 1.75", "Si62": "F103 1.61, O104 1.63, N56 1.70, N68 1.71", "O104": "H106 1.01, Si62 1.63", "H105": "N48 1.02"}, "bader_charges_e": {"N48": -1.98, "Si62": 3.19, "O104": -1.52, "H105": 0.44, "sum over the atoms from the gas": -0.4}, "gap_eV": {"r²SCAN+rVV10": 4.01, "HSE06-D3(BJ)": 4.69}, "dipole_e_Å": 0.2}]}, "structures": {"about": "Positions in Å of the reacting groups and the atoms that hold them, with the vacuum along +z. The minima and saddles are r²SCAN+rVV10's. The slab is periodic in its plane, so two bonded atoms may be printed a cell apart.", "the path's start": "Si31 7.49 3.03 9.82; N48 7.75 2.45 11.44; N56 4.73 1.26 12.20; Si61 9.41 2.79 12.29; Si62 6.43 1.72 12.45; N68 7.36 0.37 12.89; F103 6.27 2.67 13.74; O104 5.60 5.38 14.08; H105 5.50 5.69 13.16; H106 6.23 4.65 14.03", "the saddle": "Si31 7.50 3.02 9.85; N48 7.81 2.44 11.47; N56 4.75 1.32 12.25; Si61 9.44 2.75 12.27; Si62 6.44 1.78 12.73; N68 7.43 0.39 12.87; F103 6.23 1.89 14.35; O104 6.55 3.93 13.26; H105 6.80 4.40 12.45; H106 7.44 3.82 13.73", "the path's end": "Si31 7.53 3.03 9.78; N48 8.09 2.54 11.34; N56 4.54 1.17 12.40; Si61 9.56 2.78 12.26; Si62 5.88 1.21 13.45; N68 7.27 0.36 12.94; F103 5.44 0.45 14.80; O104 6.23 2.75 13.84; H105 7.33 2.59 12.01; H106 7.21 2.94 13.98"}, "run_times": ["r²SCAN+rVV10 relaxation in VASP, with the learned potential PET-MAD choosing the steps (103 atoms): 428 s on 16 vCPUs (AMD EPYC).", "r²SCAN+rVV10 single point in VASP, after a rough start in RPBE, 13 runs (103 to 106 atoms): 136 to 326 s each on 32 vCPUs (AMD EPYC, Intel Xeon).", "search for the lowest product with the learned potential PET-MAD and D3(BJ) (106 atoms): 534 s on 16 vCPUs (AMD EPYC).", "search for the step's paths with the learned potential PET-MAD and D3(BJ) (106 atoms): 3,278 s on 16 vCPUs (AMD EPYC).", "starts for a second search with the learned potential PET-MAD and D3(BJ) (106 atoms): 423 s on 8 vCPUs (AMD EPYC).", "searches for saddles and their ends with a learned potential, and not DFT (106 atoms): 66 s on one shared H100.", "r²SCAN+rVV10 relaxation in VASP, with the learned potential PET-MAD choosing the steps, 9 runs (103 to 106 atoms): 166 to 445 s each on 32 vCPUs (AMD EPYC).", "r²SCAN+rVV10 relaxation of a molecule in VASP, with the learned potential PET-MAD choosing the steps (3 atoms): 79 s on 8 vCPUs (AMD EPYC).", "r²SCAN+rVV10 single point of a molecule in VASP, after a rough start in RPBE (3 atoms): 91 s on 8 vCPUs (AMD EPYC).", "r²SCAN+rVV10 search for saddles and their ends in VASP, with the learned potential PET-MAD choosing the steps (106 atoms): 3,975 s on 32 vCPUs (AMD EPYC).", "first guesses at the step's saddles with the learned potential PET-MAD and D3(BJ) (106 atoms): 419 s on 16 vCPUs (AMD EPYC).", "relaxations with a learned potential, and not DFT (106 atoms): 23 s on one shared H100.", "checks of the proposed structures with the learned potential PET-MAD and D3(BJ) (106 atoms): 34 s on 8 vCPUs (AMD EPYC).", "rev-vdW-DF2 single point of a molecule in VASP, after a rough start in RPBE (3 atoms): 38 s on 8 vCPUs (Intel Xeon).", "RPBE single point of a molecule in VASP, after a rough start in RPBE (3 atoms): 19 s on 8 vCPUs (Intel Xeon).", "HSE06-D3(BJ) single point of a molecule in VASP, after a rough start in RPBE (3 atoms): 25 s on 8 vCPUs (Intel Xeon).", "rev-vdW-DF2 single point in VASP, after a rough start in RPBE, 4 runs (103 to 106 atoms): 90 to 224 s each on 16 vCPUs (AMD EPYC).", "RPBE single point in VASP, after a rough start in RPBE, 4 runs (103 to 106 atoms): 79 to 118 s each on 16 vCPUs (AMD EPYC).", "HSE06-D3(BJ) single point in VASP, after a rough start in RPBE, 4 runs (103 to 106 atoms): 186 to 261 s each on 32 vCPUs (AMD EPYC, Intel Xeon).", "r²SCAN+rVV10 force constants by finite differences in VASP, 4 runs (103 to 106 atoms): 2,369 to 4,075 s each on 32 vCPUs (AMD EPYC, Intel Xeon).", "r²SCAN+rVV10 force constants by finite differences in VASP (3 atoms): 425 s on 8 vCPUs (Intel Xeon)."]}